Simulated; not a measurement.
{"formula": "CaNi2Zn4", "space_group": "I4/mmm", "property": "relaxed structure and formation energy", "method": {"name": "r²SCAN", "program": "dft", "known_error": "On alloys and other crystals with few anions or none in our tests, it missed measured formation enthalpies by 0.05 eV per atom and volumes by 1.5% on average. Its competing phases and elements may have used any of our builds. Put on one zero, their energies agreed within 0.13 meV per atom in nine of ten, but about one magnetic run in fifty ended in another state."}, "notes": ["A learned potential took the relaxation's first steps, and DFT finished it. No distortion of lower symmetry was looked for, except any that an order of spins or orbitals brings, so the crystal may be unstable against one.", "The hull is built from a list of measured and predicted phases of these elements, in the same method. Most of those were relaxed by a learned potential and then loosely by DFT, which in a few left the potential's cell as it was.", "In our tests the cohesive energies of 22 transition metals missed by 0.4 eV per atom on average, and a compound carries its elements' errors in proportion.", "The states at the Fermi level are averaged over about 0.1 eV.", "The formation energy is relative to fcc Ca, ferromagnetic fcc Ni and hcp Zn.", "Our list of phases has no other structure of this formula, so none was compared."], "values": {"formation_energy_eV_per_atom": -0.207, "energy_above_hull_meV_per_atom": 94, "cohesive_energy_eV_per_atom": 2.67, "band_gap_eV": 0.0, "states_at_fermi_level_per_eV_per_atom": 0.54, "unenhanced_sommerfeld_coefficient_mJ_per_K2_per_mol_of_atoms": 1.27, "density_g_per_cm3": 6.86, "volume_Å3_per_atom": 14.49, "magnetic_order": "none", "dimensions_of_bonding": 3, "is_polar": false, "nearest_neighbours_Å": {"Zn–Zn": 2.48, "Ni–Ni": 2.5, "Ca–Zn": 2.75}, "neighbours": {"Ca": "12 Zn (4 at 2.75 and 8 at 3.05 Å)", "Ni": "2 Ni at 2.50 Å and 8 Zn at 2.62 Å", "Zn": "4 Zn (2 at 2.48 and 2 at 2.69 Å), 4 Ni at 2.62 Å and 3 Ca (1 at 2.75 and 2 at 3.05 Å)"}, "shortest_distances_of_other_pairs_Å": {"Ca–Ni": 3.42}, "lowest_mixture_of_other_formulas": [{"formula": "CaNi2Zn3", "space_group": "P6/mmm", "share_of_atoms": 0.667, "formation_energy_eV_per_atom": -0.31, "structure_is_from": "the Materials Project"}, {"formula": "Ca2Ni3Zn14", "space_group": "R-3m", "share_of_atoms": 0.302, "formation_energy_eV_per_atom": -0.284, "structure_is_from": "our own calculations"}, {"formula": "NiZn", "space_group": "P4/mmm", "share_of_atoms": 0.032, "formation_energy_eV_per_atom": -0.254, "structure_is_from": "the Materials Project"}], "energy_above_that_mixture_meV_per_atom": 94}, "structure": {"cell": {"a": 6.372, "c": 4.997}, "sites": [["Ca", "2a", 0, 0, 0], ["Ni", "4d", 0, 0.5, 0.25], ["Zn", "8h", 0.3054, 0.3054, 0]], "relaxed_in": "r²SCAN", "before_relaxation": {"source": "a calculated one from the Alexandria database", "space_group": "I4/mmm", "cell": {"a": 6.47, "c": 5.062}, "sites": [["Ca", "2a", 0, 0, 0], ["Ni", "4d", 0, 0.5, 0.25], ["Zn", "8h", 0.3049, 0.3049, 0]]}}, "notes_on_the_results": {"notes": ["No lower state came from starting with parallel or opposed spins. The first, coarse run had moments, which died in the relaxation."]}, "run_times": {"relaxation_and_ground_state": ["The learned potential PET-OMat, first guess at the structure, which DFT may not use (7 atoms): 11 s on 4 vCPUs (AMD EPYC).", "r²SCAN single point, 12 runs: from 6 s (7 atoms, 7×7×7 k-mesh, light settings) to 19 s (14 atoms, 160 k-points, spin-polarised, light settings) on 4 vCPUs, summing to 2.3 min.", "r²SCAN single point (14 atoms, 180 k-points, spin-polarised, light settings): 9 s on 16 vCPUs (AMD EPYC).", "r²SCAN relaxation, 2 runs (7 atoms, 360 k-points, spin-polarised, 5 steps): 8 to 10 s each on 16 vCPUs (AMD EPYC).", "r²SCAN single point with band energies (7 atoms, 8×8×8 k-mesh, bands at 216 k-points): 21 s on 4 vCPUs (AMD EPYC).", "Together these used 19 vCPU-minutes."]}}